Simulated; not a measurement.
{"formula": "SrRu(BO3)2", "space_group": "R-3", "property": "Bader charges", "method": {"name": "r²SCAN, with Bader's analysis of the density", "program": "our DFT code", "known_error": "In our tests on over 100 crystals, our DFT code's and VASP's mean charges of an element differed by 0.01 e in the median, and by about 0.3 e at most, in perchlorates, where our DFT code's match a calculation with all the electrons."}, "notes": ["Sites are numbered by element in the order of the structure's list, and are given only where an element's atoms differ by 0.05 e or more.", "A range is over the atoms of one site, which the magnetic order or its distortion makes unlike.", "A Bader charge is not an oxidation state: in a salt it's usually smaller, and in an alloy it also counts how the atoms share the space.", "Our own script averages the atoms' charges, and gives any maximum of the density on a bond between two like atoms of a non-metal or metalloid to those atoms.", "The remaining notes are on the crystal's structure and ground state.", "r²SCAN can choose the wrong magnetic order, or give one to a crystal that really has none."], "caution": "The crystal's structure or ground state is in some doubt; see the notes after the results.", "values": {"mean_charges_e": {"Sr": 1.7, "Ru": 1.99, "B": 2.41, "O": -1.42}, "charges_of_unlike_sites_e": {"O": {"from": -1.45, "to": -1.39}}, "mean_basin_volumes_Å3": {"Sr": 16.8, "Ru": 10.7, "B": 1.6, "O": 14.0}}, "structure": {"cell": {"a": 4.891, "c": 16.62}, "sites": [["Sr", "3a", 0, 0, 0], ["Ru", "3b", 0, 0, 0.5], ["B", "6c", 0, 0, 0.2324], ["O", "18f", 0.0315, 0.4133, 0.9033]], "relaxed_in": "r²SCAN", "starting_structure": "a calculated one from the Open Quantum Materials Database"}, "ground_state": {"method": "r²SCAN", "program": "our DFT code", "energy_above_hull_meV_per_atom": 71, "magnetic_order": "antiferromagnetic"}, "notes_on_the_results": {"notes": ["The remaining notes are on the crystal's structure and ground state.", "In its magnetic order, a distortion strains the crystal by up to 2.2% and shifts atoms by up to 0.04 Å, which is averaged out in the structure that is given.", "Without a U, the gap in r²SCAN of a compound with moments on an open d shell can be several times too narrow.", "The ground state leaves out spin–orbit coupling, which is strong on Ru, and can change or remove the moments, and with them the order and any gap."]}, "run_times": {"this_property": ["Our DFT code, r²SCAN single point with Bader charges (20 atoms, 168 k-points, spin-polarised): 37 s on 16 vCPUs (AMD EPYC)."]}}